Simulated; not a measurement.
{"material": "amorphous Zr₀.₆La₀.₄O₁.₈ on GaN", "family": "amorphous insulators on GaN and silicon carbide", "design": {"channel": "GaN", "host": "Zr", "guest": "La", "share": 0.4, "nitrogen": 0}, "what": "one periodic stack of amorphous Zr₀.₆La₀.₄O₁.₈ and GaN(0001), with two interfaces", "formula": "Ga120La14Zr21H18N120O72", "method": "Quenched from the melt with the learned potential PET-MAD, and partly relaxed in r²SCAN with the channel's inner planes held. The barriers use this stack's line-up, HSE06 edges for the channel, and dielectric-dependent PBE0 edges for the vibrating glass. The channel is two mirrored halves, whose backs are capped with hydrogen and face each other across a gap.", "check_against_measurements": {"summary": "Barriers for holes were compared with 18 photoemission values from three groups, mostly of simple oxides on GaN. A change of insulator within one group's values was 0.63 eV off, against 1.03 eV for predicting no change, but among the metal oxides alone it was hardly better than predicting no change. Barriers for electrons failed the same check (1.6 eV off, no better than no change), and oxynitrides, the interface's own dipole and the other properties are unchecked.", "properties": {"barrier for holes": {"bar": "missed, with an error in a change of 0.63 eV, where 0.5 was allowed and predicting no change gives 1.03", "least_change_taken_as_resolved": "0.65 eV"}}, "failed": {"barrier for electrons": "an error in a change of 1.63 eV, against a bar of 0.50 and 1.60 for predicting no change"}}, "known_limit": "Against 12 measured cases on GaN and SiC, ten of this method's conduction edges were within about 0.8 eV, as often high as low. MgO's was about 3 eV too low, and that of an oxide of Al and Ti 1.5 eV too high. So a change in the barrier for electrons between insulators was no better than predicting none.", "caveats": ["By our own rule, a cell is partly crystallised if its cations' strongest Bragg peak is over half a perfect crystal's. Glassy ones have 0.15 to 0.4 of it, and some lie between.", "The hybrid's gaps of these glasses can miss those of real films by about 2 eV either way. Silica's is 9.9 eV against a measured 8.9 (Afanas'ev and Stesmans, 2000), and MgO's barriers on GaN are 2.3 eV for holes and 0.1 for electrons, against a measured 1.2 and 2.8 (Supardan and colleagues, 2019)."], "against_photoemission": "This very pair wasn't compared. In the check's ZrO₂ on GaN, the insulator's conduction edge over the channel's valence edge is 0.32 eV below one group's measured value, and the barrier for holes is 0.75 eV above one group's measured value. This design may miss by another amount.", "quench_ps": 13.8, "partly_crystallised": false, "strongest_bragg_peak_of_the_cations": 0.285, "barriers_ev": {"electrons": 1.332, "holes": 1.046}, "r2scan_gap_at_one_k_point_ev": 2.425, "largest_force_left_ev_angstrom": 0.094, "structure_from_learned_potential": {"lattice_angstrom": [[9.567, 5.524, 0.0], [-9.567, 5.524, 0.0], [0.0, 0.0, 45.218]], "sites_fractional": [["Ga", 0.9975, 0.4987, 0.6218], ["Ga", 0.1682, 0.8331, 0.6126], ["Ga", 0.0046, 0.0015, 0.6183], ["Ga", 0.1717, 0.3432, 0.621], ["Ga", 0.3382, 0.67, 0.6188], ["Ga", 0.3331, 0.1679, 0.6216], ["Ga", 0.5014, 0.5018, 0.6222], ["Ga", 0.6829, 0.8385, 0.6191], ["Ga", 0.5086, 0.9985, 0.6229], ["Ga", 0.6678, 0.334, 0.6218], ["Ga", 0.8329, 0.6625, 0.62], ["Ga", 0.8355, 0.17, 0.6222], ["N", 0.1659, 0.6644, 0.6061], ["N", 0.3388, 0.0004, 0.608], ["N", 0.1702, 0.1724, 0.6065], ["N", 0.3388, 0.5042, 0.6058], ["N", 0.5101, 0.8356, 0.6064], ["N", 0.5014, 0.3342, 0.6072], ["N", 0.6688, 0.6649, 0.6061], ["N", 0.841, 0.008, 0.6055], ["N", 0.668, 0.1682, 0.6072], ["N", 0.8332, 0.4977, 0.6062], ["N", 0.9998, 0.8307, 0.605], ["N", 0.0007, 0.3361, 0.6068], ["Ga", 0.1659, 0.6639, 0.5622], ["Ga", 0.3367, 0.0026, 0.5629], ["Ga", 0.1677, 0.1684, 0.5633], ["Ga", 0.3344, 0.4998, 0.563], ["Ga", 0.5018, 0.8342, 0.5633], ["Ga", 0.5009, 0.3343, 0.5639], ["Ga", 0.666, 0.6657, 0.5631], ["Ga", 0.8339, 0.0017, 0.5627], ["Ga", 0.6674, 0.1674, 0.5639], ["Ga", 0.8331, 0.499, 0.5632], ["Ga", 0.9981, 0.8326, 0.5617], ["Ga", 0.9997, 0.3332, 0.5636], ["N", 0.0, 0.5, 0.5489], ["N", 0.1667, 0.8333, 0.5489], ["N", 0.0, 0.0, 0.5489], ["N", 0.1667, 0.3333, 0.5489], ["N", 0.3333, 0.6667, 0.5489], ["N", 0.3333, 0.1667, 0.5489], ["N", 0.5, 0.5, 0.5489], ["N", 0.6667, 0.8333, 0.5489], ["N", 0.5, 0.0, 0.5489], ["N", 0.6667, 0.3333, 0.5489], ["N", 0.8333, 0.6667, 0.5489], ["N", 0.8333, 0.1667, 0.5489], ["Ga", 0.0, 0.5, 0.5056], ["Ga", 0.1667, 0.8333, 0.5056], ["Ga", 0.0, 0.0, 0.5056], ["Ga", 0.1667, 0.3333, 0.5056], ["Ga", 0.3333, 0.6667, 0.5056], ["Ga", 0.3333, 0.1667, 0.5056], ["Ga", 0.5, 0.5, 0.5056], ["Ga", 0.6667, 0.8333, 0.5056], ["Ga", 0.5, 0.0, 0.5056], ["Ga", 0.6667, 0.3333, 0.5056], ["Ga", 0.8333, 0.6667, 0.5056], ["Ga", 0.8333, 0.1667, 0.5056], ["N", 0.1667, 0.6667, 0.4915], ["N", 0.3333, 1.0, 0.4915], ["N", 0.1667, 0.1667, 0.4915], ["N", 0.3333, 0.5, 0.4915], ["N", 0.5, 0.8333, 0.4915], ["N", 0.5, 0.3333, 0.4915], ["N", 0.6667, 0.6667, 0.4915], ["N", 0.8333, 1.0, 0.4915], ["N", 0.6667, 0.1667, 0.4915], ["N", 0.8333, 0.5, 0.4915], ["N", 0.0, 0.8333, 0.4915], ["N", 1.0, 0.3333, 0.4915], ["Ga", 0.1667, 0.6667, 0.4482], ["Ga", 0.3333, 1.0, 0.4482], ["Ga", 0.1667, 0.1667, 0.4482], ["Ga", 0.3333, 0.5, 0.4482], ["Ga", 0.5, 0.8333, 0.4482], ["Ga", 0.5, 0.3333, 0.4482], ["Ga", 0.6667, 0.6667, 0.4482], ["Ga", 0.8333, 1.0, 0.4482], ["Ga", 0.6667, 0.1667, 0.4482], ["Ga", 0.8333, 0.5, 0.4482], ["Ga", 0.0, 0.8333, 0.4482], ["Ga", 1.0, 0.3333, 0.4482], ["N", 0.0, 0.5, 0.434], ["N", 0.1667, 0.8333, 0.434], ["N", 0.0, 0.0, 0.434], ["N", 0.1667, 0.3333, 0.434], ["N", 0.3333, 0.6667, 0.434], ["N", 0.3333, 0.1667, 0.434], ["N", 0.5, 0.5, 0.434], ["N", 0.6667, 0.8333, 0.434], ["N", 0.5, 0.0, 0.434], ["N", 0.6667, 0.3333, 0.434], ["N", 0.8333, 0.6667, 0.434], ["N", 0.8333, 0.1667, 0.434], ["Ga", 0.0, 0.5, 0.3907], ["Ga", 0.1667, 0.8333, 0.3907], ["Ga", 0.0, 0.0, 0.3907], ["Ga", 0.1667, 0.3333, 0.3907], ["Ga", 0.3333, 0.6667, 0.3907], ["Ga", 0.3333, 0.1667, 0.3907], ["Ga", 0.5, 0.5, 0.3907], ["Ga", 0.6667, 0.8333, 0.3907], ["Ga", 0.5, 0.0, 0.3907], ["Ga", 0.6667, 0.3333, 0.3907], ["Ga", 0.8333, 0.6667, 0.3907], ["Ga", 0.8333, 0.1667, 0.3907], ["N", 0.1667, 0.6667, 0.3766], ["N", 0.3333, 1.0, 0.3766], ["N", 0.1667, 0.1667, 0.3766], ["N", 0.3333, 0.5, 0.3766], ["N", 0.5, 0.8333, 0.3766], ["N", 0.5, 0.3333, 0.3766], ["N", 0.6667, 0.6667, 0.3766], ["N", 0.8333, 1.0, 0.3766], ["N", 0.6667, 0.1667, 0.3766], ["N", 0.8333, 0.5, 0.3766], ["N", 0.0, 0.8333, 0.3766], ["N", 1.0, 0.3333, 0.3766], ["H", 0.3333, 1.0, 0.354], ["H", 0.1667, 0.1667, 0.354], ["H", 0.3333, 0.5, 0.354], ["H", 0.5, 0.8333, 0.354], ["H", 0.6667, 0.6667, 0.354], ["H", 0.6667, 0.1667, 0.354], ["H", 0.8333, 0.5, 0.354], ["H", 0.0, 0.8333, 0.354], ["H", 1.0, 0.3333, 0.354], ["Ga", 0.0014, 0.4998, 0.9995], ["Ga", 0.1698, 0.8299, 0.0018], ["Ga", 0.997, 0.9982, 0.0011], ["Ga", 0.1603, 0.329, 0.0013], ["Ga", 0.3333, 0.6579, 0.9997], ["Ga", 0.3305, 0.1696, 0.0006], ["Ga", 0.504, 0.5, 0.0016], ["Ga", 0.6633, 0.8342, 0.0007], ["Ga", 0.4954, 0.9992, 0.0007], ["Ga", 0.6604, 0.3301, 0.9979], ["Ga", 0.8327, 0.6653, 0.9994], ["Ga", 0.8256, 0.164, 0.0002], ["N", 0.1682, 0.6625, 0.0147], ["N", 0.3308, 0.0015, 0.0143], ["N", 0.1628, 0.1639, 0.0149], ["N", 0.3322, 0.493, 0.0145], ["N", 0.4947, 0.8307, 0.0138], ["N", 0.4997, 0.3324, 0.0148], ["N", 0.6689, 0.6702, 0.0146], ["N", 0.8301, 0.9995, 0.0144], ["N", 0.6621, 0.1658, 0.0142], ["N", 0.831, 0.4968, 0.0125], ["N", 0.0012, 0.8315, 0.0135], ["N", 0.9936, 0.3307, 0.0141], ["Ga", 0.1669, 0.6656, 0.0576], ["Ga", 0.3333, 0.0006, 0.0576], ["Ga", 0.1666, 0.1664, 0.0578], ["Ga", 0.3333, 0.4992, 0.0576], ["Ga", 0.4991, 0.8329, 0.0573], ["Ga", 0.5006, 0.3331, 0.0576], ["Ga", 0.6674, 0.6674, 0.0576], ["Ga", 0.8329, 0.0002, 0.0576], ["Ga", 0.6663, 0.1672, 0.0573], ["Ga", 0.8327, 0.4991, 0.0565], ["Ga", 1.0, 0.8329, 0.0573], ["Ga", 0.999, 0.3331, 0.0574], ["N", 0.0, 0.5, 0.0716], ["N", 0.1667, 0.8333, 0.0716], ["N", 0.0, 0.0, 0.0716], ["N", 0.1667, 0.3333, 0.0716], ["N", 0.3333, 0.6667, 0.0716], ["N", 0.3333, 0.1667, 0.0716], ["N", 0.5, 0.5, 0.0716], ["N", 0.6667, 0.8333, 0.0716], ["N", 0.5, 0.0, 0.0716], ["N", 0.6667, 0.3333, 0.0716], ["N", 0.8333, 0.6667, 0.0716], ["N", 0.8333, 0.1667, 0.0716], ["Ga", 0.0, 0.5, 0.1149], ["Ga", 0.1667, 0.8333, 0.1149], ["Ga", 0.0, 0.0, 0.1149], ["Ga", 0.1667, 0.3333, 0.1149], ["Ga", 0.3333, 0.6667, 0.1149], ["Ga", 0.3333, 0.1667, 0.1149], ["Ga", 0.5, 0.5, 0.1149], ["Ga", 0.6667, 0.8333, 0.1149], ["Ga", 0.5, 0.0, 0.1149], ["Ga", 0.6667, 0.3333, 0.1149], ["Ga", 0.8333, 0.6667, 0.1149], ["Ga", 0.8333, 0.1667, 0.1149], ["N", 0.1667, 0.6667, 0.129], ["N", 0.3333, 1.0, 0.129], ["N", 0.1667, 0.1667, 0.129], ["N", 0.3333, 0.5, 0.129], ["N", 0.5, 0.8333, 0.129], ["N", 0.5, 0.3333, 0.129], ["N", 0.6667, 0.6667, 0.129], ["N", 0.8333, 1.0, 0.129], ["N", 0.6667, 0.1667, 0.129], ["N", 0.8333, 0.5, 0.129], ["N", 0.0, 0.8333, 0.129], ["N", 1.0, 0.3333, 0.129], ["Ga", 0.1667, 0.6667, 0.1723], ["Ga", 0.3333, 1.0, 0.1723], ["Ga", 0.1667, 0.1667, 0.1723], ["Ga", 0.3333, 0.5, 0.1723], ["Ga", 0.5, 0.8333, 0.1723], ["Ga", 0.5, 0.3333, 0.1723], ["Ga", 0.6667, 0.6667, 0.1723], ["Ga", 0.8333, 1.0, 0.1723], ["Ga", 0.6667, 0.1667, 0.1723], ["Ga", 0.8333, 0.5, 0.1723], ["Ga", 0.0, 0.8333, 0.1723], ["Ga", 1.0, 0.3333, 0.1723], ["N", 0.0, 0.5, 0.1865], ["N", 0.1667, 0.8333, 0.1865], ["N", 0.0, 0.0, 0.1865], ["N", 0.1667, 0.3333, 0.1865], ["N", 0.3333, 0.6667, 0.1865], ["N", 0.3333, 0.1667, 0.1865], ["N", 0.5, 0.5, 0.1865], ["N", 0.6667, 0.8333, 0.1865], ["N", 0.5, 0.0, 0.1865], ["N", 0.6667, 0.3333, 0.1865], ["N", 0.8333, 0.6667, 0.1865], ["N", 0.8333, 0.1667, 0.1865], ["Ga", 0.0, 0.5, 0.2297], ["Ga", 0.1667, 0.8333, 0.2297], ["Ga", 0.0, 0.0, 0.2297], ["Ga", 0.1667, 0.3333, 0.2297], ["Ga", 0.3333, 0.6667, 0.2297], ["Ga", 0.3333, 0.1667, 0.2297], ["Ga", 0.5, 0.5, 0.2297], ["Ga", 0.6667, 0.8333, 0.2297], ["Ga", 0.5, 0.0, 0.2297], ["Ga", 0.6667, 0.3333, 0.2297], ["Ga", 0.8333, 0.6667, 0.2297], ["Ga", 0.8333, 0.1667, 0.2297], ["N", 0.1667, 0.6667, 0.2439], ["N", 0.3333, 1.0, 0.2439], ["N", 0.1667, 0.1667, 0.2439], ["N", 0.3333, 0.5, 0.2439], ["N", 0.5, 0.8333, 0.2439], ["N", 0.5, 0.3333, 0.2439], ["N", 0.6667, 0.6667, 0.2439], ["N", 0.8333, 1.0, 0.2439], ["N", 0.6667, 0.1667, 0.2439], ["N", 0.8333, 0.5, 0.2439], ["N", 0.0, 0.8333, 0.2439], ["N", 1.0, 0.3333, 0.2439], ["H", 0.3333, 1.0, 0.2665], ["H", 0.1667, 0.1667, 0.2665], ["H", 0.3333, 0.5, 0.2665], ["H", 0.5, 0.8333, 0.2665], ["H", 0.6667, 0.6667, 0.2665], ["H", 0.6667, 0.1667, 0.2665], ["H", 0.8333, 0.5, 0.2665], ["H", 0.0, 0.8333, 0.2665], ["H", 1.0, 0.3333, 0.2665], ["O", 0.1298, 0.3045, 0.9609], ["O", 0.6236, 0.1478, 0.9084], ["La", 0.3846, 0.9594, 0.8201], ["O", 0.4219, 0.0145, 0.769], ["O", 0.2386, 0.7998, 0.727], ["O", 0.3392, 0.193, 0.96], ["Zr", 0.7544, 0.9517, 0.7514], ["O", 0.0424, 0.4064, 0.843], ["Zr", 0.624, 0.9872, 0.9303], ["O", 0.019, 0.9818, 0.6579], ["O", 0.903, 0.0881, 0.7806], ["O", 0.4338, 0.8204, 0.9107], ["O", 0.8049, 0.7425, 0.9021], ["Zr", 0.8404, 0.5051, 0.6919], ["O", 0.8462, 0.5685, 0.7698], ["O", 0.0314, 0.9852, 0.7152], ["O", 0.5826, 0.861, 0.7789], ["O", 0.9579, 0.291, 0.907], ["O", 0.5858, 0.9434, 0.7214], ["O", 0.2044, 0.2398, 0.8491], ["O", 0.3204, 0.6176, 0.9594], ["O", 0.1752, 0.9283, 0.8391], ["O", 0.6415, 0.3135, 0.957], ["Zr", 0.8877, 0.8312, 0.6864], ["La", 0.968, 0.6832, 0.857], ["O", 0.3349, 0.1752, 0.6619], ["O", 0.5089, 0.1612, 0.7108], ["O", 0.3881, 0.6473, 0.728], ["O", 0.533, 0.5164, 0.9612], ["O", 0.911, 0.6931, 0.7151], ["Zr", 0.1974, 0.6696, 0.937], ["O", 0.4948, 0.0112, 0.9594], ["O", 0.2664, 0.7082, 0.781], ["La", 0.0177, 0.9711, 0.8012], ["O", 0.1154, 0.3523, 0.724], ["O", 0.1878, 0.8134, 0.9607], ["O", 0.9867, 0.5123, 0.6628], ["Zr", 0.4824, 0.3292, 0.6855], ["O", 0.0489, 0.6382, 0.8126], ["La", 0.8331, 0.3973, 0.9243], ["Zr", 0.4115, 0.8323, 0.7499], ["O", 0.5619, 0.5278, 0.7695], ["O", 0.7346, 0.8412, 0.659], ["O", 0.629, 0.1699, 0.8369], ["Zr", 0.673, 0.1255, 0.6932], ["O", 0.0612, 0.4146, 0.7818], ["Zr", 0.0846, 0.3036, 0.8742], ["Zr", 0.825, 0.9029, 0.8722], ["Zr", 0.2275, 0.0828, 0.8739], ["O", 0.2963, 0.222, 0.784], ["Zr", 0.7447, 0.6401, 0.7461], ["O", 0.7333, 0.7978, 0.7188], ["O", 0.1716, 0.3754, 0.6607], ["O", 0.7999, 0.8109, 0.7747], ["La", 0.0446, 0.1773, 0.6871], ["O", 0.7947, 0.9899, 0.9107], ["O", 0.2483, 0.4954, 0.8908], ["O", 0.3368, 0.6932, 0.6586], ["O", 0.8442, 0.6577, 0.6608], ["La", 0.3389, 0.3994, 0.9307], ["O", 0.669, 0.3429, 0.6637], ["O", 0.8452, 0.1244, 0.7219], ["O", 0.516, 0.6047, 0.9063], ["O", 0.2806, 0.0073, 0.9088], ["O", 0.3434, 0.4965, 0.8106], ["Zr", 0.597, 0.3038, 0.8616], ["O", 0.6528, 0.4704, 0.7159], ["La", 0.3159, 0.4272, 0.7536], ["O", 0.7603, 0.2408, 0.7722], ["O", 0.3506, 0.2847, 0.7207], ["La", 0.8456, 0.217, 0.8171], ["La", 0.034, 0.8558, 0.9297], ["O", 0.6481, 0.8353, 0.959], ["Zr", 0.0597, 0.6735, 0.7646], ["O", 0.0258, 0.9333, 0.881], ["La", 0.1799, 0.5583, 0.6933], ["Zr", 0.1839, 0.5594, 0.8152], ["Zr", 0.6702, 0.6867, 0.937], ["La", 0.2479, 0.0193, 0.7287], ["O", 0.8474, 0.7988, 0.8348], ["O", 0.0236, 0.5169, 0.9583], ["O", 0.3247, 0.719, 0.8438], ["Zr", 0.4587, 0.154, 0.9327], ["O", 0.6139, 0.7968, 0.8582], ["O", 0.1009, 0.8693, 0.7696], ["O", 0.5007, 0.5015, 0.6634], ["O", 0.8327, 0.6766, 0.9584], ["O", 0.0636, 0.6648, 0.9047], ["La", 0.6169, 0.6887, 0.8108], ["Zr", 0.3653, 0.3243, 0.8209], ["O", 0.5434, 0.9918, 0.6624], ["O", 0.8048, 0.1474, 0.9585], ["Zr", 0.4247, 0.6902, 0.8801], ["O", 0.5697, 0.4393, 0.8344], ["O", 0.9857, 1.0, 0.9601], ["Zr", 0.9754, 0.1537, 0.9366], ["O", 0.4627, 0.2808, 0.8979], ["O", 0.1375, 0.189, 0.9056], ["O", 0.393, 0.1658, 0.8426], ["O", 0.7818, 0.3193, 0.7153], ["La", 0.5934, 0.2809, 0.7546], ["O", 0.0072, 0.5262, 0.7292], ["Zr", 0.9342, 0.3213, 0.7448], ["O", 0.8364, 0.1711, 0.6632], ["O", 0.9174, 0.1018, 0.8534], ["O", 0.7878, 0.4468, 0.8754], ["La", 0.5358, 0.7552, 0.6848]]}, "structure_after_r2scan": {"lattice_angstrom": [[9.567, 5.524, 0.0], [-9.567, 5.524, 0.0], [0.0, 0.0, 45.218]], "sites_fractional": [["Ga", 0.997, 0.4992, 0.6217], ["Ga", 0.1684, 0.8341, 0.6132], ["Ga", 0.0051, 0.0027, 0.6185], ["Ga", 0.1714, 0.3438, 0.6209], ["Ga", 0.3383, 0.6708, 0.6189], ["Ga", 0.3339, 0.1696, 0.6212], ["Ga", 0.5018, 0.5027, 0.6222], ["Ga", 0.6829, 0.8389, 0.6192], ["Ga", 0.5083, 0.9996, 0.623], ["Ga", 0.6675, 0.3346, 0.6223], ["Ga", 0.8333, 0.6636, 0.6203], ["Ga", 0.8347, 0.1705, 0.6226], ["N", 0.166, 0.6653, 0.606], ["N", 0.3389, 0.0013, 0.6077], ["N", 0.1705, 0.1732, 0.6063], ["N", 0.3388, 0.5049, 0.6058], ["N", 0.5105, 0.8367, 0.6064], ["N", 0.5024, 0.3358, 0.6069], ["N", 0.6695, 0.666, 0.606], ["N", 0.8412, 0.0088, 0.6056], ["N", 0.668, 0.1692, 0.6072], ["N", 0.8329, 0.4985, 0.6063], ["N", 0.0003, 0.8319, 0.6052], ["N", 0.0001, 0.3364, 0.6067], ["Ga", 0.1659, 0.6641, 0.5624], ["Ga", 0.3367, 0.0026, 0.5631], ["Ga", 0.1676, 0.1686, 0.5634], ["Ga", 0.3344, 0.4999, 0.5632], ["Ga", 0.5021, 0.8345, 0.5634], ["Ga", 0.5013, 0.3347, 0.5639], ["Ga", 0.6661, 0.6658, 0.5632], ["Ga", 0.834, 0.0021, 0.5629], ["Ga", 0.6675, 0.1676, 0.5641], ["Ga", 0.8328, 0.4991, 0.5635], ["Ga", 0.9981, 0.8327, 0.562], ["Ga", 0.9995, 0.3331, 0.5638], ["N", 0.0, 0.5, 0.5489], ["N", 0.1667, 0.8333, 0.5489], ["N", 0.0, 0.0, 0.5489], ["N", 0.1667, 0.3333, 0.5489], ["N", 0.3333, 0.6667, 0.5489], ["N", 0.3333, 0.1667, 0.5489], ["N", 0.5, 0.5, 0.5489], ["N", 0.6667, 0.8333, 0.5489], ["N", 0.5, 0.0, 0.5489], ["N", 0.6667, 0.3333, 0.5489], ["N", 0.8333, 0.6667, 0.5489], ["N", 0.8333, 0.1667, 0.5489], ["Ga", 0.0, 0.5, 0.5056], ["Ga", 0.1667, 0.8333, 0.5056], ["Ga", 0.0, 0.0, 0.5056], ["Ga", 0.1667, 0.3333, 0.5056], ["Ga", 0.3333, 0.6667, 0.5056], ["Ga", 0.3333, 0.1667, 0.5056], ["Ga", 0.5, 0.5, 0.5056], ["Ga", 0.6667, 0.8333, 0.5056], ["Ga", 0.5, 0.0, 0.5056], ["Ga", 0.6667, 0.3333, 0.5056], ["Ga", 0.8333, 0.6667, 0.5056], ["Ga", 0.8333, 0.1667, 0.5056], ["N", 0.1667, 0.6667, 0.4915], ["N", 0.3333, 1.0, 0.4915], ["N", 0.1667, 0.1667, 0.4915], ["N", 0.3333, 0.5, 0.4915], ["N", 0.5, 0.8333, 0.4915], ["N", 0.5, 0.3333, 0.4915], ["N", 0.6667, 0.6667, 0.4915], ["N", 0.8333, 1.0, 0.4915], ["N", 0.6667, 0.1667, 0.4915], ["N", 0.8333, 0.5, 0.4915], ["N", 0.0, 0.8333, 0.4915], ["N", 1.0, 0.3333, 0.4915], ["Ga", 0.1667, 0.6667, 0.4482], ["Ga", 0.3333, 1.0, 0.4482], ["Ga", 0.1667, 0.1667, 0.4482], ["Ga", 0.3333, 0.5, 0.4482], ["Ga", 0.5, 0.8333, 0.4482], ["Ga", 0.5, 0.3333, 0.4482], ["Ga", 0.6667, 0.6667, 0.4482], ["Ga", 0.8333, 1.0, 0.4482], ["Ga", 0.6667, 0.1667, 0.4482], ["Ga", 0.8333, 0.5, 0.4482], ["Ga", 0.0, 0.8333, 0.4482], ["Ga", 1.0, 0.3333, 0.4482], ["N", 0.0, 0.5, 0.434], ["N", 0.1667, 0.8333, 0.434], ["N", 0.0, 0.0, 0.434], ["N", 0.1667, 0.3333, 0.434], ["N", 0.3333, 0.6667, 0.434], ["N", 0.3333, 0.1667, 0.434], ["N", 0.5, 0.5, 0.434], ["N", 0.6667, 0.8333, 0.434], ["N", 0.5, 0.0, 0.434], ["N", 0.6667, 0.3333, 0.434], ["N", 0.8333, 0.6667, 0.434], ["N", 0.8333, 0.1667, 0.434], ["Ga", 0.0, 0.5, 0.3907], ["Ga", 0.1667, 0.8333, 0.3907], ["Ga", 0.0, 0.0, 0.3907], ["Ga", 0.1667, 0.3333, 0.3907], ["Ga", 0.3333, 0.6667, 0.3907], ["Ga", 0.3333, 0.1667, 0.3907], ["Ga", 0.5, 0.5, 0.3907], ["Ga", 0.6667, 0.8333, 0.3907], ["Ga", 0.5, 0.0, 0.3907], ["Ga", 0.6667, 0.3333, 0.3907], ["Ga", 0.8333, 0.6667, 0.3907], ["Ga", 0.8333, 0.1667, 0.3907], ["N", 0.1667, 0.6667, 0.3766], ["N", 0.3333, 1.0, 0.3766], ["N", 0.1667, 0.1667, 0.3766], ["N", 0.3333, 0.5, 0.3766], ["N", 0.5, 0.8333, 0.3766], ["N", 0.5, 0.3333, 0.3766], ["N", 0.6667, 0.6667, 0.3766], ["N", 0.8333, 1.0, 0.3766], ["N", 0.6667, 0.1667, 0.3766], ["N", 0.8333, 0.5, 0.3766], ["N", 0.0, 0.8333, 0.3766], ["N", 1.0, 0.3333, 0.3766], ["H", 0.3333, 1.0, 0.354], ["H", 0.1667, 0.1667, 0.354], ["H", 0.3333, 0.5, 0.354], ["H", 0.5, 0.8333, 0.354], ["H", 0.6667, 0.6667, 0.354], ["H", 0.6667, 0.1667, 0.354], ["H", 0.8333, 0.5, 0.354], ["H", 0.0, 0.8333, 0.354], ["H", 1.0, 0.3333, 0.354], ["Ga", 0.0003, 0.4999, 0.999], ["Ga", 0.1684, 0.8303, 0.0018], ["Ga", 0.9959, 0.9982, 0.0008], ["Ga", 0.1589, 0.3283, 0.0006], ["Ga", 0.3312, 0.6571, 0.9996], ["Ga", 0.3298, 0.1694, 0.0005], ["Ga", 0.502, 0.4989, 0.0015], ["Ga", 0.6617, 0.8339, 0.0007], ["Ga", 0.4943, 0.9988, 0.0006], ["Ga", 0.6595, 0.3296, 0.9974], ["Ga", 0.8309, 0.6646, 0.9995], ["Ga", 0.8247, 0.1638, 0.9998], ["N", 0.1669, 0.6628, 0.0147], ["N", 0.3302, 0.0016, 0.0144], ["N", 0.1619, 0.1638, 0.0148], ["N", 0.3305, 0.4922, 0.0144], ["N", 0.4932, 0.8303, 0.0139], ["N", 0.4993, 0.3322, 0.0148], ["N", 0.667, 0.6695, 0.0146], ["N", 0.8291, 0.9993, 0.0143], ["N", 0.6614, 0.1654, 0.0141], ["N", 0.8299, 0.4964, 0.0126], ["N", 0.9996, 0.8314, 0.0136], ["N", 0.9931, 0.3307, 0.0138], ["Ga", 0.1667, 0.6656, 0.0575], ["Ga", 0.3333, 0.0007, 0.0575], ["Ga", 0.1664, 0.1666, 0.0576], ["Ga", 0.3329, 0.4989, 0.0574], ["Ga", 0.4988, 0.8328, 0.0572], ["Ga", 0.5006, 0.3331, 0.0574], ["Ga", 0.6671, 0.6674, 0.0575], ["Ga", 0.8327, 0.0002, 0.0574], ["Ga", 0.6663, 0.1672, 0.0571], ["Ga", 0.8326, 0.4989, 0.0564], ["Ga", 0.9997, 0.833, 0.0572], ["Ga", 0.9989, 0.3331, 0.0571], ["N", 0.0, 0.5, 0.0716], ["N", 0.1667, 0.8333, 0.0716], ["N", 0.0, 0.0, 0.0716], ["N", 0.1667, 0.3333, 0.0716], ["N", 0.3333, 0.6667, 0.0716], ["N", 0.3333, 0.1667, 0.0716], ["N", 0.5, 0.5, 0.0716], ["N", 0.6667, 0.8333, 0.0716], ["N", 0.5, 0.0, 0.0716], ["N", 0.6667, 0.3333, 0.0716], ["N", 0.8333, 0.6667, 0.0716], ["N", 0.8333, 0.1667, 0.0716], ["Ga", 0.0, 0.5, 0.1149], ["Ga", 0.1667, 0.8333, 0.1149], ["Ga", 0.0, 0.0, 0.1149], ["Ga", 0.1667, 0.3333, 0.1149], ["Ga", 0.3333, 0.6667, 0.1149], ["Ga", 0.3333, 0.1667, 0.1149], ["Ga", 0.5, 0.5, 0.1149], ["Ga", 0.6667, 0.8333, 0.1149], ["Ga", 0.5, 0.0, 0.1149], ["Ga", 0.6667, 0.3333, 0.1149], ["Ga", 0.8333, 0.6667, 0.1149], ["Ga", 0.8333, 0.1667, 0.1149], ["N", 0.1667, 0.6667, 0.129], ["N", 0.3333, 1.0, 0.129], ["N", 0.1667, 0.1667, 0.129], ["N", 0.3333, 0.5, 0.129], ["N", 0.5, 0.8333, 0.129], ["N", 0.5, 0.3333, 0.129], ["N", 0.6667, 0.6667, 0.129], ["N", 0.8333, 1.0, 0.129], ["N", 0.6667, 0.1667, 0.129], ["N", 0.8333, 0.5, 0.129], ["N", 0.0, 0.8333, 0.129], ["N", 1.0, 0.3333, 0.129], ["Ga", 0.1667, 0.6667, 0.1723], ["Ga", 0.3333, 1.0, 0.1723], ["Ga", 0.1667, 0.1667, 0.1723], ["Ga", 0.3333, 0.5, 0.1723], ["Ga", 0.5, 0.8333, 0.1723], ["Ga", 0.5, 0.3333, 0.1723], ["Ga", 0.6667, 0.6667, 0.1723], ["Ga", 0.8333, 1.0, 0.1723], ["Ga", 0.6667, 0.1667, 0.1723], ["Ga", 0.8333, 0.5, 0.1723], ["Ga", 0.0, 0.8333, 0.1723], ["Ga", 1.0, 0.3333, 0.1723], ["N", 0.0, 0.5, 0.1865], ["N", 0.1667, 0.8333, 0.1865], ["N", 0.0, 0.0, 0.1865], ["N", 0.1667, 0.3333, 0.1865], ["N", 0.3333, 0.6667, 0.1865], ["N", 0.3333, 0.1667, 0.1865], ["N", 0.5, 0.5, 0.1865], ["N", 0.6667, 0.8333, 0.1865], ["N", 0.5, 0.0, 0.1865], ["N", 0.6667, 0.3333, 0.1865], ["N", 0.8333, 0.6667, 0.1865], ["N", 0.8333, 0.1667, 0.1865], ["Ga", 0.0, 0.5, 0.2297], ["Ga", 0.1667, 0.8333, 0.2297], ["Ga", 0.0, 0.0, 0.2297], ["Ga", 0.1667, 0.3333, 0.2297], ["Ga", 0.3333, 0.6667, 0.2297], ["Ga", 0.3333, 0.1667, 0.2297], ["Ga", 0.5, 0.5, 0.2297], ["Ga", 0.6667, 0.8333, 0.2297], ["Ga", 0.5, 0.0, 0.2297], ["Ga", 0.6667, 0.3333, 0.2297], ["Ga", 0.8333, 0.6667, 0.2297], ["Ga", 0.8333, 0.1667, 0.2297], ["N", 0.1667, 0.6667, 0.2439], ["N", 0.3333, 1.0, 0.2439], ["N", 0.1667, 0.1667, 0.2439], ["N", 0.3333, 0.5, 0.2439], ["N", 0.5, 0.8333, 0.2439], ["N", 0.5, 0.3333, 0.2439], ["N", 0.6667, 0.6667, 0.2439], ["N", 0.8333, 1.0, 0.2439], ["N", 0.6667, 0.1667, 0.2439], ["N", 0.8333, 0.5, 0.2439], ["N", 0.0, 0.8333, 0.2439], ["N", 1.0, 0.3333, 0.2439], ["H", 0.3333, 1.0, 0.2665], ["H", 0.1667, 0.1667, 0.2665], ["H", 0.3333, 0.5, 0.2665], ["H", 0.5, 0.8333, 0.2665], ["H", 0.6667, 0.6667, 0.2665], ["H", 0.6667, 0.1667, 0.2665], ["H", 0.8333, 0.5, 0.2665], ["H", 0.0, 0.8333, 0.2665], ["H", 1.0, 0.3333, 0.2665], ["O", 0.1267, 0.3008, 0.9603], ["O", 0.6165, 0.1408, 0.9084], ["La", 0.3729, 0.953, 0.8196], ["O", 0.4234, 0.0206, 0.7697], ["O", 0.2307, 0.8082, 0.7295], ["O", 0.3374, 0.1912, 0.96], ["Zr", 0.7504, 0.9542, 0.7519], ["O", 0.0358, 0.3991, 0.8418], ["Zr", 0.6167, 0.9817, 0.9301], ["O", 0.0201, 0.9859, 0.6581], ["O", 0.8937, 0.0888, 0.7818], ["O", 0.4222, 0.8133, 0.9113], ["O", 0.7964, 0.7353, 0.9024], ["Zr", 0.8411, 0.5095, 0.6922], ["O", 0.8468, 0.5739, 0.7691], ["O", 0.0293, 0.9896, 0.7157], ["O", 0.5771, 0.8609, 0.7787], ["O", 0.9543, 0.2862, 0.9061], ["O", 0.5827, 0.9486, 0.7217], ["O", 0.1867, 0.2231, 0.8461], ["O", 0.3135, 0.6158, 0.9596], ["O", 0.166, 0.9235, 0.84], ["O", 0.6411, 0.3119, 0.9567], ["Zr", 0.888, 0.8352, 0.6865], ["La", 0.9644, 0.6787, 0.8565], ["O", 0.339, 0.1805, 0.6611], ["O", 0.5073, 0.1691, 0.7116], ["O", 0.3829, 0.6539, 0.7276], ["O", 0.5264, 0.5128, 0.9611], ["O", 0.911, 0.6986, 0.7152], ["Zr", 0.1981, 0.676, 0.9371], ["O", 0.4907, 0.0078, 0.9595], ["O", 0.2673, 0.7176, 0.7822], ["La", 0.0062, 0.9725, 0.8041], ["O", 0.1132, 0.3572, 0.7233], ["O", 0.1837, 0.8163, 0.9609], ["O", 0.9847, 0.5141, 0.6625], ["Zr", 0.4805, 0.3319, 0.6857], ["O", 0.0442, 0.6339, 0.8123], ["La", 0.8331, 0.3966, 0.9237], ["Zr", 0.4084, 0.8385, 0.7501], ["O", 0.561, 0.5263, 0.7687], ["O", 0.7343, 0.8424, 0.6588], ["O", 0.6179, 0.1651, 0.837], ["Zr", 0.6692, 0.1315, 0.6935], ["O", 0.0741, 0.4229, 0.7799], ["Zr", 0.0786, 0.296, 0.8727], ["Zr", 0.8143, 0.8941, 0.8725], ["Zr", 0.2188, 0.0773, 0.8739], ["O", 0.2998, 0.2215, 0.7821], ["Zr", 0.7454, 0.6459, 0.746], ["O", 0.7324, 0.8027, 0.7188], ["O", 0.169, 0.3762, 0.6603], ["O", 0.7941, 0.8121, 0.7752], ["La", 0.0418, 0.1801, 0.6878], ["O", 0.7883, 0.9837, 0.9113], ["O", 0.2473, 0.4841, 0.8877], ["O", 0.3381, 0.6967, 0.6584], ["O", 0.8465, 0.6621, 0.6608], ["La", 0.3345, 0.395, 0.9296], ["O", 0.6687, 0.3423, 0.6639], ["O", 0.8422, 0.1297, 0.7229], ["O", 0.5103, 0.6053, 0.9069], ["O", 0.2765, 0.0054, 0.9086], ["O", 0.3409, 0.4942, 0.8103], ["Zr", 0.5885, 0.3015, 0.8614], ["O", 0.6538, 0.4767, 0.7153], ["La", 0.3138, 0.4345, 0.7533], ["O", 0.7658, 0.2589, 0.7735], ["O", 0.3447, 0.2917, 0.7197], ["La", 0.832, 0.2115, 0.818], ["La", 0.0249, 0.8504, 0.9294], ["O", 0.6426, 0.8326, 0.9594], ["Zr", 0.0623, 0.683, 0.7643], ["O", 0.0167, 0.9293, 0.8813], ["La", 0.1776, 0.5595, 0.6926], ["Zr", 0.1794, 0.5575, 0.8147], ["Zr", 0.664, 0.6835, 0.9374], ["La", 0.246, 0.0343, 0.7334], ["O", 0.8376, 0.7902, 0.8355], ["O", 0.0203, 0.5182, 0.9581], ["O", 0.3169, 0.7164, 0.8441], ["Zr", 0.4547, 0.1512, 0.9324], ["O", 0.605, 0.7916, 0.8582], ["O", 0.0971, 0.8753, 0.7726], ["O", 0.502, 0.5043, 0.6631], ["O", 0.8275, 0.6752, 0.9588], ["O", 0.0591, 0.661, 0.9052], ["La", 0.6087, 0.6841, 0.8105], ["Zr", 0.3568, 0.3179, 0.82], ["O", 0.5415, 0.9959, 0.6626], ["O", 0.8034, 0.1462, 0.9583], ["Zr", 0.4167, 0.6858, 0.8797], ["O", 0.5604, 0.4337, 0.8338], ["O", 0.9832, 0.9987, 0.96], ["Zr", 0.9709, 0.1505, 0.9361], ["O", 0.4589, 0.281, 0.8986], ["O", 0.1334, 0.1852, 0.9047], ["O", 0.384, 0.1633, 0.843], ["O", 0.781, 0.3241, 0.7155], ["La", 0.5956, 0.2933, 0.7555], ["O", 0.0063, 0.5323, 0.7285], ["Zr", 0.9343, 0.3285, 0.7449], ["O", 0.8332, 0.172, 0.6634], ["O", 0.9057, 0.0902, 0.8528], ["O", 0.7816, 0.442, 0.8746], ["La", 0.537, 0.7633, 0.6853]]}, "definitions": "The barrier for holes is the channel's valence edge less the insulator's, and that for electrons is the insulator's conduction edge less the channel's. By our own rule, the glass's valence edge passes over one filled level for every 20 anions, which in oxides usually puts it 0.2 to 0.7 eV under the highest, and with nitrogen can put it further. Its conduction edge passes over up to as many empty levels that are spread over fewer than ten atoms.", "run_times": ["r²SCAN and HSE06 on the channel's crystal (4 atoms): 11 s on 16 vCPUs (Intel Xeon).", "melt, quench and vibrations of the glass with PET-MAD, 6 runs (98 atoms): 708 to 824 s each on 4 vCPUs (Intel Xeon).", "r²SCAN relaxation of the glass in the DFT code, 6 runs (98 atoms): 171 to 575 s each on 16 vCPUs (AMD EPYC, Intel Xeon).", "levels of the glass in the DFT code, once with HSE06 and twice with dielectric-dependent PBE0, 6 runs (98 atoms): 228 to 655 s each on 16 vCPUs (AMD EPYC, Intel Xeon).", "melt and quench of the insulator on the channel with PET-MAD, 10 runs (275 atoms): 872 to 2,039 s each on 16 vCPUs (AMD EPYC, Intel Xeon).", "r²SCAN relaxation of the stack in the DFT code, 10 runs (365 atoms): 329 to 587 s each on 16 vCPUs (AMD EPYC)."]}